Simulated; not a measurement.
{"formula": "La2Pd3AgP4", "space_group": "P-4m2", "property": "relaxed structure and formation energy", "method": {"name": "r²SCAN", "program": "dft", "known_error": "On compounds other than oxides and halides in our tests, it missed measured formation enthalpies by 0.06 eV per atom and volumes by 1.6% on average. Its competing phases and elements may have used any of our builds. Put on one zero, their energies agreed within 0.13 meV per atom in nine of ten, but about one magnetic run in fifty ended in another state."}, "notes": ["A learned potential took the relaxation's first steps, and DFT finished it. No distortion of lower symmetry was looked for, except any that an order of spins or orbitals brings, so the crystal may be unstable against one.", "The hull is built from a list of measured and predicted phases of these elements, in the same method. Most of those were relaxed by a learned potential and then loosely by DFT, which in a few left the potential's cell as it was.", "In our tests the cohesive energies of 22 transition metals missed by 0.4 eV per atom on average, and a compound carries its elements' errors in proportion.", "The states at the Fermi level are averaged over about 0.1 eV.", "A label such as Pd1 counts that element's sites, in the structure's order.", "Our list of phases has no other structure of this formula, so none was compared."], "structure": {"cell": {"a": 4.364, "c": 9.7}, "sites": [["La", "2g", 0, 0.5, 0.2584], ["Pd", "1a", 0, 0, 0], ["Pd", "2g", 0, 0.5, 0.608], ["Ag", "1b", 0.5, 0.5, 0], ["P", "1c", 0.5, 0.5, 0.5], ["P", "1d", 0, 0, 0.5], ["P", "2g", 0, 0.5, 0.8587]], "relaxed_in": "r²SCAN", "before_relaxation": {"source": "a calculated one from the Alexandria database", "space_group": "P-4m2", "cell": {"a": 4.37, "c": 9.743}, "sites": [["La", "2g", 0, 0.5, 0.2589], ["Pd", "1a", 0, 0, 0], ["Pd", "2g", 0, 0.5, 0.6096], ["Ag", "1b", 0.5, 0.5, 0], ["P", "1c", 0.5, 0.5, 0.5], ["P", "1d", 0, 0, 0.5], ["P", "2g", 0, 0.5, 0.8592]]}}, "values": {"formation_energy_eV_per_atom": -0.968, "energy_above_hull_meV_per_atom": 63, "cohesive_energy_eV_per_atom": 4.62, "band_gap_eV": 0.0, "states_at_fermi_level_per_eV_per_atom": 0.27, "unenhanced_sommerfeld_coefficient_mJ_per_K2_per_mol_of_atoms": 0.64, "density_g_per_cm3": 7.45, "volume_Å3_per_atom": 18.47, "magnetic_order": "none", "dimensions_of_bonding": 3, "is_polar": false, "nearest_neighbours_Å": {"Pd–P": 2.42, "Ag–P": 2.58, "La–P": 3.2}, "neighbours": {"La": "8 P (4 at 3.20 and 4 at 3.29 Å), 7 Pd (2 at 3.32, 4 at 3.35 and 1 at 3.39 Å) and 2 Ag at 3.32 Å [1 more P at 3.88 Å]", "Pd1": "4 P at 2.58 Å, 4 Ag at 3.09 Å and 4 La at 3.32 Å [PdP₄ tetrahedron, angles 106 to 116°]", "Pd2": "5 P (4 at 2.42 and 1 at 2.43 Å) and 5 La (4 at 3.35 and 1 at 3.39 Å) [distorted PdP₅ square pyramid]", "Ag": "4 P at 2.58 Å, 4 Pd at 3.09 Å and 4 La at 3.32 Å [AgP₄ tetrahedron, angles 106 to 116°]", "P1 and P2": "4 Pd at 2.42 Å and 4 La at 3.20 Å", "P3": "3 Pd (1 at 2.43 and 2 at 2.58 Å), 2 Ag at 2.58 Å and 4 La at 3.29 Å"}, "shortest_distances_of_other_pairs_Å": {"Pd–Pd": 3.73}, "lowest_mixture_of_other_formulas": [{"formula": "La2Pd4P3", "space_group": "I-4m2", "share_of_atoms": 0.514, "formation_energy_eV_per_atom": -1.188, "structure_is_by_analogy": true}, {"formula": "PdP2", "space_group": "C2/c", "share_of_atoms": 0.214, "formation_energy_eV_per_atom": -0.497, "structure_is_from": "the Materials Project"}, {"formula": "LaP", "space_group": "Fm-3m", "share_of_atoms": 0.171, "formation_energy_eV_per_atom": -1.823, "structure_is_from": "the Materials Project"}, {"formula": "Ag", "share_of_atoms": 0.1}], "energy_above_that_mixture_meV_per_atom": 63}, "notes_on_the_results": {"notes": ["Through its 8 P, La shares faces with 4 La and 5 Pd, edges with 4 La, 2 Pd and 2 Ag, and corners with 4 La, 8 Pd and 4 Ag. Through its 4 P, Pd1 shares edges with 4 La and 4 Ag, and corners with 8 La and 8 Pd (Pd–P–Pd 116 to 122°). Through its 5 P, Pd2 shares faces with 5 La, edges with 4 Pd, and corners with 4 La, 6 Pd (Pd–P–Pd 122 to 129°) and 2 Ag. Through its 4 P, Ag shares edges with 4 La and 4 Pd, and corners with 8 La, 4 Pd and 4 Ag (Ag–P–Ag 116°).", "The formation energy is relative to double hcp La, fcc Pd (ferromagnetic in r²SCAN, unlike the real metal; the moments lower that metal by about 10 meV per Pd atom), fcc Ag and black P (measured enthalpies usually start from red P or else from white P, which lies higher).", "No lower state came from starting with parallel spins."]}, "run_times": {"relaxation_and_ground_state": ["The learned potential PET-MAD, first guess at the structure, which DFT may not use (10 atoms): 11 s on 4 vCPUs (Intel Xeon).", "r²SCAN single point, 5 runs (10 atoms): from 21 s (192 k-points, light settings) to 42 s (486 k-points) on 4 vCPUs (Intel Xeon), summing to 2.6 min.", "r²SCAN relaxation (10 atoms, 196 k-points, 5 steps): 47 s on 4 vCPUs (Intel Xeon).", "r²SCAN relaxation (10 atoms, 486 k-points, 4 steps): 14 s on 16 vCPUs (AMD EPYC).", "r²SCAN single point with band energies (10 atoms, 256 k-points, bands at 126 k-points): 8 s on 16 vCPUs (AMD EPYC).", "Together these used 20 vCPU-minutes."]}}